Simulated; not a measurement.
{"formula": "CrIrO4", "space_group": "Cmmm", "property": "electric field gradients and quadrupole couplings", "method": {"name": "r²SCAN+U (U = 1 eV on Cr)", "program": "dft", "known_error": "These runs use the DFT code's usual PAW data, as the ground state did."}, "notes": ["The gradients are for atoms at rest. Vzz is the tensor's principal value of largest size. A coupling is the size of eQVzz/h, for the isotope's tabulated quadrupole moment Q (Stone, IAEA, INDC(NDS)-0833, 2021). A site's number counts its element's sites in the structure's order.", "Spin–orbit coupling is left out, which can move the gradients at and beside Ir. In our tests it moved some heavy elements' by next to nothing, and Bi's in Bi₂Se₃ by over half.", "The gradients are those of the magnetic state, whose order, uneven filling of the orbitals or slight distortion can give a site a gradient or an asymmetry that the structure's symmetry forbids. Where it makes a site's atoms differ, the largest is given. An NQR line leaves out the hyperfine field of that order, which would split it.", "The gradient at Ir depends on how its open d shell is filled, which spin–orbit coupling, left out here, can change. In our tests on four salts of Fe with nearly degenerate d orbitals, the splittings were mostly 1.6 to 3 times too large.", "The remaining notes are on the crystal's structure and ground state.", "The magnetic orders were compared without spin–orbit coupling, which is strong on Ir, and can change which is lowest.", "r²SCAN+U can choose the wrong magnetic order, or give one to a crystal that really has none."], "caution": "Some of these results are doubtful; see the notes after them.", "values": {"sites": {"Cr": {"Vzz_1e21_V_per_m2": -2.43, "asymmetry": 0.67, "isotope": "53Cr", "quadrupole_coupling_size_MHz": 8.82, "highest_NQR_line_MHz": 4.73}, "Ir": {"Vzz_1e21_V_per_m2": -20.0, "asymmetry": 0.04, "Vzz_axis": "along c", "isotope": "191Ir", "quadrupole_coupling_size_MHz": 394, "highest_NQR_line_MHz": 197}, "O1": {"Vzz_1e21_V_per_m2": 5.72, "asymmetry": 0.45, "isotope": "17O", "quadrupole_coupling_size_MHz": 3.54, "highest_NQR_line_MHz": 1.03}, "O2": {"Vzz_1e21_V_per_m2": -5.9, "asymmetry": 0.46, "isotope": "17O", "quadrupole_coupling_size_MHz": 3.65, "highest_NQR_line_MHz": 1.05}}}, "structure": {"cell": {"a": 6.291, "b": 6.351, "c": 3.068}, "sites": [["Cr", "2a", 0, 0, 0], ["Ir", "2c", 0.5, 0, 0.5], ["O", "4h", 0.1936, 0, 0.5], ["O", "4i", 0, 0.3057, 0]], "relaxed_in": "r²SCAN+U (U = 1 eV on Cr)", "starting_structure": "a calculated one from the Materials Project"}, "ground_state": {"method": "r²SCAN+U", "program": "dft", "energy_above_hull_meV_per_atom": 0, "magnetic_order": "ferrimagnetic", "kind_of_order_is_decided_in_this_method": false}, "notes_on_the_results": {"notes": ["By Löwdin's projections in the DFT code, Ir's d orbitals hold 6.86 electrons, and dxy + dx²−y² − (dxz + dyz)/2 − dz² is −0.12, with z along the axis of Vzz. These counts move charge from anions to cations, so they compare only between sites with like neighbours, and to about 0.03 electron. A positive imbalance makes Vzz more positive, but uneven p orbitals, which aren't counted, often outweigh it.", "The gradient at Ir is less sure than the known error says.", "At Cr, O1 and O2, a coarser mesh of k-points may change the gradient by up to a quarter, or by 0.04 × 10²¹ V/m² where it is small.", "The remaining notes are on the crystal's structure and ground state.", "The magnetic order is undecided, since the lowest states are too close to rank with confidence.", "The electrons with a U may settle in several states, and this is the lowest that a search found in this cell.", "The crystal comes out as a metal with its U, which suits insulators: a U favours moments, and an order of charges or orbitals that would open a gap can be missed."]}, "run_times": {"this_property": ["r²SCAN+U single point with electric field gradients (6 atoms, 6,156 k-points, spin-polarised): 2.5 min on 4 vCPUs (Intel Xeon).", "r²SCAN+U single point with electric field gradients on a coarser k-mesh as a check (6 atoms, 2,940 k-points, spin-polarised): 56 s on 4 vCPUs (Intel Xeon).", "r²SCAN+U single point (6 atoms, 1,440 k-points, spin-polarised): 67 s on 4 vCPUs (AMD EPYC).", "Together these used 18 vCPU-minutes."]}}